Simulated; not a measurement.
{"formula": "Dy4Rh7Ge6", "space_group": "Im-3m", "property": "orbital make-up of the electronic states", "method": {"name": "r²SCAN, with Löwdin's projections of the states", "program": "our DFT code", "known_error": "In our tests on 61 crystals, our DFT code and VASP agreed within 0.05 eV on a centre and 1 point on a share nine times in ten, but another choice of orbitals often changes a share by 10 to 60% of itself, and typically moves a centre by 0.1 eV, or by 0.3 for an early metal's d and 0.7 for a metal's p."}, "notes": ["Our DFT code projects the states on free atoms' orbitals, made orthogonal by Löwdin's method, and our own script averages over energy, so counts and shares are approximate.", "A shell's centre is the mean energy of the middle 80% of its filled states, over all its element's atoms, and its marks are the means around their 10% and 90% points. Its count includes its share of the bonds, so a formally empty shell has one too.", "Energies are from the Fermi level, and states are counted down to −12 eV, or −17 for Dy 5d, Ge 4s and Ge 4p. A shell may have gaps between its marks, so its centre is a mean and needn't be a level. Weight in a distant band can pull a mark far out, and the centre too.", "Densities of states are of both spins, and are converged to about 5%, except beside narrow peaks and in dips. Those at the Fermi level are averaged over about 0.1 eV, so beside a steep edge they take in its tail.", "The rest of the states lies in shells that aren't named, such as most elements' outer s, or in no orbital, as between the atoms. Most metals' empty p shells aren't projected on, so their neighbours' counts and shares take in part of that weight.", "The d shell of Dy is wide enough to take in part of the neighbours' states, so its weight in the filled states and at the Fermi level can be too high.", "The remaining notes are on the crystal's structure and ground state.", "Dy is calculated as trivalent, with its 4f electrons held in the core, so their moment and levels are left out. Its PAW file is pslibrary's, regenerated with an added f projector that was set by agreement with VASP."], "values": {"filled_shells": {"Dy 5d": {"electrons_per_atom": 2.1, "centre_eV": -3.09, "lower_mark_eV": -7.6, "upper_mark_eV": -0.6}, "Rh 4d": {"electrons_per_atom": 8.3, "centre_eV": -2.69, "lower_mark_eV": -4.6, "upper_mark_eV": -1.2}, "Ge 4s": {"electrons_per_atom": 1.3, "centre_eV": -9.11, "lower_mark_eV": -10.5, "upper_mark_eV": -5.0}, "Ge 4p": {"electrons_per_atom": 2.8, "centre_eV": -3.24, "lower_mark_eV": -5.5, "upper_mark_eV": -0.8}}, "states_at_the_fermi_level_per_eV_per_atom": 0.52, "mean_states_per_eV_per_atom_in_ranges_from_the_fermi_level": {"−1.5 to 0 eV": 0.67, "−0.3 to 0 eV": 0.52, "0 to 0.3 eV": 0.33, "0 to 1.5 eV": 0.38}, "shares_at_the_fermi_level_percent": {"Rh 4d": 38, "Dy 5d": 25, "Ge 4p": 24, "Ge 4s": 2, "the rest": 10}, "states_at_the_fermi_level_per_eV_per_atom_of_its_element": {"Dy 5d": 0.56, "Rh 4d": 0.48, "Ge 4s": 0.032, "Ge 4p": 0.35}}, "structure": {"cell": {"a": 8.34}, "sites": [["Dy", "8c", 0.25, 0.25, 0.25], ["Rh", "2a", 0, 0, 0], ["Rh", "12d", 0.25, 0, 0.5], ["Ge", "12e", 0.3226, 0, 0]], "relaxed_in": "r²SCAN", "starting_structure": "a calculated one from the Materials Project"}, "ground_state": {"method": "r²SCAN", "program": "our DFT code", "energy_above_hull_meV_per_atom": 0, "magnetic_order_without_4f_moments": "none"}, "notes_on_the_results": {"notes": ["Within 1.5 eV of the Fermi level the density of states, per eV and atom and averaged over about 0.1 eV, is highest (1.49) at −1.40 eV. Within 1.5 eV of the Fermi level it is lowest (0.28) at +0.25 eV."]}, "run_times": {"this_property": ["Our DFT code, r²SCAN single point with density of states (17 atoms, 6×6×6 k-mesh, 11×11×11 k-mesh for the density of states): 23 s on 16 vCPUs (AMD EPYC)."]}}